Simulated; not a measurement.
{"formula": "B4C", "space_group": "Cm", "property": "sound speeds, the Debye temperature, and rough estimates of the thermal conductivity", "method": {"name": "Christoffel's equation for sound, starting from the crystal as relaxed in vdW-DF3-opt2", "program": "VASP 6.6.1", "run_in": "vdW-DF3-opt2", "by_quantity": ["Debye temperature, longitudinal speed of sound, transverse speed of sound: vdW-DF3-opt2, from the elastic constants"], "in_general": "The elastic constants, from strained cells in the ground state's own method, give the speeds and the Debye temperature. Cahill's model gives the conductivity of a glass, and Slack's formula a rough one for the crystal, with no scattering calculated and the anharmonicity guessed from Poisson's ratio. In our test on 51 measured crystals, with r²SCAN's elastic constants, Slack's was typically off by a factor of 2.6, either way. The ground state's own program gives the stresses. Our own scripts fit the elastic constants to them, and apply the published formulas.", "caveats": ["Real boron carbide has mostly B₁₁C icosahedra and C–B–C chains, and is rhombohedral because the C takes different places in different icosahedra. In this ordered monoclinic model it always takes the same."]}, "values": {"longitudinal_sound_speed_of_a_polycrystal_in_km/s": 14.1, "shear_sound_speed_of_a_polycrystal_in_km/s": 8.83, "Debye_mean_of_the_sound_speeds_in_km/s": 9.69, "highest_sound_speed_in_any_direction_in_km/s": 15.02, "lowest_sound_speed_in_any_direction_in_km/s": 7.81, "acoustic_impedance_of_a_polycrystal_in_MRayl": 35.9, "Debye_temperature_from_the_elastic_constants_in_K": 1493, "least_lattice_thermal_conductivity_at_300_K_by_Cahill's_model_in_W/(m_K)": 1.87, "lattice_thermal_conductivity_at_300_K_by_Slack's_formula_in_W/(m_K)": 89.8}, "structure": {"cell": {"a": 8.754, "b": 5.593, "c": 5.04, "beta": 118.77}, "sites": [["B", "2a", 0, 0, 0], ["B", "2a", 0.1849, 0, 0.6575], ["B", "2a", 0.3829, 0, 0.6314], ["B", "2a", 0.6938, 0, 0.8085], ["B", "4b", 0.0244, 0.1626, 0.3245], ["B", "4b", 0.1324, 0.2569, 0.1187], ["B", "4b", 0.2507, 0.2544, 0.5142], ["B", "4b", 0.3566, 0.1611, 0.3038], ["C", "2a", 0.1964, 0, 0.9943], ["C", "2a", 0.5721, 0, 0.9233], ["C", "2a", 0.818, 0, 0.7009]], "relaxed_in": "vdW-DF3-opt2", "starting_structure": "a calculated one from the Materials Project"}, "notes_on_the_results": {"notes": ["Sound, from the elastic constants by VASP's vdW-DF3-opt2: in a polycrystal 14.10 km/s lengthwise and 8.83 in shear, from a bulk modulus of 241 GPa, a shear modulus of 199 GPa and a density of 2.54 g/cm³. Its acoustic impedance is 35.9 MRayl.", "The three waves' speeds in km/s are 14.05, 8.60 and 8.52 along a; 14.61, 9.48 and 7.88 along b; 13.91, 9.68 and 8.16 along c. Over all directions they range from 7.81 to 15.02.", "Debye temperature: 1493 K, from a mean speed of 9.69 km/s, which is over the single crystal's directions and weights the slowest waves most.", "Cahill's model gives 1.87 W/(m K) at 300 K for the conductivity that its lattice would have as a glass, which is roughly the least that it could have.", "Slack's formula gives 90 W/(m K) at 300 K, for 15 atoms in the primitive cell and a Grüneisen parameter of 1.20, which is only guessed from Poisson's ratio, 0.18. No scattering of phonons was calculated."]}, "run_times": {"this_calculation": ["The learned potential PET-OMat, finite-difference Hessian to precondition DFT's relaxation, 9 runs (15 atoms): 10 to 13 s each on 4 vCPUs, summing to 1.7 min.", "VASP, vdW-DF3-opt2 relaxation in a fixed cell for the elastic constants, 9 runs (15 atoms, 180 k-points): from 71 s (3 steps) to 3.0 min (4 steps) on 32 vCPUs, summing to 17 min.", "Together these used 9.1 vCPU-hours."]}}